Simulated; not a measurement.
{"formula": "BaPdAl2", "space_group": "Cmcm", "property": "relaxed structure and formation energy", "method": {"name": "r²SCAN", "program": "dft", "known_error": "On alloys and other crystals with few anions or none in our tests, it missed measured formation enthalpies by 0.05 eV per atom and volumes by 1.5% on average. Its competing phases and elements may have used one too. Put on one zero, their energies agreed within 0.13 meV per atom in nine of ten, but about one magnetic run in fifty ended in another state."}, "notes": ["A learned potential took the relaxation's first steps, and DFT finished it. No distortion of lower symmetry was looked for, except any that an order of spins or orbitals brings, so the crystal may be unstable against one.", "The hull is built from a list of measured and predicted phases of these elements, in the same method. Most of those were relaxed by a learned potential and then loosely by DFT, which in a few left the potential's cell as it was.", "In our tests the cohesive energies of 22 transition metals missed by 0.4 eV per atom on average, and a compound carries its elements' errors in proportion.", "The states at the Fermi level are averaged over about 0.1 eV.", "The formation energy is relative to bcc Ba, fcc Pd (ferromagnetic in r²SCAN, unlike the real metal; the moments lower that metal by about 10 meV per Pd atom) and fcc Al.", "Our list of phases has no other structure of this formula, so none was compared."], "values": {"formation_energy_eV_per_atom": -0.644, "energy_above_hull_meV_per_atom": 0, "cohesive_energy_eV_per_atom": 3.97, "band_gap_eV": 0.0, "states_at_fermi_level_per_eV_per_atom": 0.5, "unenhanced_sommerfeld_coefficient_mJ_per_K2_per_mol_of_atoms": 1.19, "density_g_per_cm3": 5.01, "volume_Å3_per_atom": 24.67, "magnetic_order": "none", "dimensions_of_bonding": 3, "is_polar": false, "nearest_neighbours_Å": {"Pd–Al": 2.56, "Ba–Pd": 3.23}, "neighbours": {"Ba": "3 Pd (1 at 3.23 and 2 at 3.63 Å), 10 Al (2 at 3.58, 4 at 3.69 and 4 at 3.83 Å) and 2 Ba at 3.84 Å", "Pd": "6 Al (2 at 2.56 and 4 at 2.59 Å) and 3 Ba (1 at 3.23 and 2 at 3.63 Å)", "Al": "3 Pd (1 at 2.56 and 2 at 2.59 Å), 3 Al (2 at 2.75 and 1 at 2.77 Å) and 5 Ba (1 at 3.58, 2 at 3.69 and 2 at 3.83 Å)"}, "lowest_mixture_of_other_formulas": [{"formula": "BaPd2Al3", "space_group": "Cmcm", "share_of_atoms": 0.75, "formation_energy_eV_per_atom": -0.74, "structure_is_from": "OQMD"}, {"formula": "Ba4Al5", "space_group": "P6_3/mmc", "share_of_atoms": 0.225, "formation_energy_eV_per_atom": -0.292, "structure_is_from": "the Materials Project"}, {"formula": "Ba", "share_of_atoms": 0.025}], "energy_above_that_mixture_meV_per_atom": -23}, "structure": {"cell": {"a": 4.312, "b": 12.3, "c": 7.442}, "sites": [["Ba", "4c", 0, 0.0392, 0.25], ["Pd", "4c", 0, 0.7763, 0.25], ["Al", "8f", 0, 0.3079, 0.0638]], "relaxed_in": "r²SCAN", "before_relaxation": {"source": "a calculated one from the Alexandria database", "space_group": "Cmcm", "cell": {"a": 4.323, "b": 12.33, "c": 7.486}, "sites": [["Ba", "4c", 0, 0.0414, 0.25], ["Pd", "4c", 0, 0.7769, 0.25], ["Al", "8f", 0, 0.3106, 0.0631]]}}, "notes_on_the_results": {"notes": ["The relaxed crystal is itself among the listed phases, one built by analogy with a form of BaPdIn₂.", "No moments survive from a start with parallel spins."]}, "run_times": {"relaxation_and_ground_state": ["The learned potential PET-MAD, first guess at the structure, which DFT may not use (8 atoms): 15 s on 4 vCPUs (Intel Xeon).", "r²SCAN single point, 4 runs (8 atoms): from 12 s (162 k-points, light settings) to 21 s (480 k-points) on 4 vCPUs (AMD EPYC), summing to 65 s.", "r²SCAN relaxation (8 atoms, 225 k-points, 5 steps): 8 s on 16 vCPUs (AMD EPYC).", "r²SCAN single point with band energies (8 atoms, 240 k-points, bands at 208 k-points): 13 s on 16 vCPUs (AMD EPYC).", "Together these used 11 vCPU-minutes."]}}